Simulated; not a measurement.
{"material": "amorphous Ga₂O₃ on 4H-SiC", "family": "amorphous insulators on GaN and silicon carbide", "design": {"channel": "4H-SiC", "host": "Ga", "guest": null, "share": 0.1, "nitrogen": 0}, "what": "one periodic stack of amorphous Ga₂O₃ and 4H-SiC(0001), with two interfaces", "formula": "Ga46C120H24O81Si120", "method": "Quenched from the melt with the learned potential PET-MAD, and partly relaxed in r²SCAN with the channel's inner planes held. The barriers use this stack's line-up, HSE06 edges for the channel, and dielectric-dependent PBE0 edges for the vibrating glass. The channel is two mirrored halves, whose backs are capped with hydrogen and face each other across a gap.", "check_against_measurements": {"summary": "Barriers for holes were compared with 18 photoemission values from three groups, mostly of simple oxides on GaN. A change of insulator within one group's values was 0.63 eV off, against 1.03 eV for predicting no change, but among the metal oxides alone it was hardly better than predicting no change. Barriers for electrons failed the same check (1.6 eV off, no better than no change), and oxynitrides, the interface's own dipole and the other properties are unchecked.", "properties": {"barrier for holes": {"bar": "missed, with an error in a change of 0.63 eV, where 0.5 was allowed and predicting no change gives 1.03", "least_change_taken_as_resolved": "0.65 eV"}}, "failed": {"barrier for electrons": "an error in a change of 1.63 eV, against a bar of 0.50 and 1.60 for predicting no change"}}, "known_limit": "Against 12 measured cases on GaN and SiC, ten of this method's conduction edges were within about 0.8 eV, as often high as low. MgO's was about 3 eV too low, and that of an oxide of Al and Ti 1.5 eV too high. So a change in the barrier for electrons between insulators was no better than predicting none.", "caveats": ["By our own rule, a cell is partly crystallised if its cations' strongest Bragg peak is over half a perfect crystal's. Glassy ones have 0.15 to 0.4 of it, and some lie between.", "The hybrid's gaps of these glasses can miss those of real films by about 2 eV either way. Silica's is 9.9 eV against a measured 8.9 (Afanas'ev and Stesmans, 2000), and MgO's barriers on GaN are 2.3 eV for holes and 0.1 for electrons, against a measured 1.2 and 2.8 (Supardan and colleagues, 2019)."], "quench_ps": 13.8, "partly_crystallised": false, "strongest_bragg_peak_of_the_cations": 0.387, "barriers_ev": {"electrons": -1.477, "holes": 3.025}, "r2scan_gap_at_one_k_point_ev": 1.158, "largest_force_left_ev_angstrom": 0.058, "structure_from_learned_potential": {"lattice_angstrom": [[9.228, 5.328, 0.0], [-9.228, 5.328, 0.0], [0.0, 0.0, 45.195]], "sites_fractional": [["Si", 0.9984, 0.5034, 0.6063], ["Si", 0.1675, 0.8356, 0.6049], ["Si", 0.0008, 0.0024, 0.6071], ["Si", 0.1691, 0.3342, 0.608], ["Si", 0.3353, 0.6709, 0.6061], ["Si", 0.3286, 0.1679, 0.6076], ["Si", 0.4996, 0.5047, 0.6068], ["Si", 0.6656, 0.8387, 0.6071], ["Si", 0.4998, 0.0027, 0.6061], ["Si", 0.6674, 0.3384, 0.6068], ["Si", 0.8323, 0.669, 0.6057], ["Si", 0.8306, 0.1683, 0.6077], ["C", 0.1666, 0.6677, 0.5924], ["C", 0.3335, 0.0037, 0.5926], ["C", 0.166, 0.1685, 0.592], ["C", 0.3337, 0.503, 0.5928], ["C", 0.5001, 0.8368, 0.5916], ["C", 0.4984, 0.3356, 0.5938], ["C", 0.666, 0.6706, 0.5929], ["C", 0.8334, 0.0035, 0.5934], ["C", 0.6662, 0.1704, 0.5928], ["C", 0.8326, 0.5023, 0.5916], ["C", 1.0, 0.8346, 0.5921], ["C", 0.9998, 0.3351, 0.5942], ["Si", 0.1665, 0.6665, 0.5506], ["Si", 0.3333, 0.0009, 0.5508], ["Si", 0.1665, 0.167, 0.5509], ["Si", 0.3334, 0.5003, 0.551], ["Si", 0.5001, 0.8339, 0.5506], ["Si", 0.4994, 0.3336, 0.5513], ["Si", 0.6663, 0.6674, 0.551], ["Si", 0.8333, 0.0009, 0.5513], ["Si", 0.6667, 0.1673, 0.551], ["Si", 0.8331, 0.5002, 0.5505], ["Si", 0.9999, 0.8336, 0.5507], ["Si", 0.9998, 0.3332, 0.5516], ["C", 0.1667, 0.5, 0.5368], ["C", 0.3333, 0.8333, 0.5368], ["C", 0.1667, 1.0, 0.5368], ["C", 0.3333, 0.3333, 0.5368], ["C", 0.5, 0.6667, 0.5368], ["C", 0.5, 0.1667, 0.5368], ["C", 0.6667, 0.5, 0.5368], ["C", 0.8333, 0.8333, 0.5368], ["C", 0.6667, 1.0, 0.5368], ["C", 0.8333, 0.3333, 0.5368], ["C", 0.0, 0.6667, 0.5368], ["C", 0.0, 0.1667, 0.5368], ["Si", 0.1667, 0.5, 0.4949], ["Si", 0.3333, 0.8333, 0.4949], ["Si", 0.1667, 1.0, 0.4949], ["Si", 0.3333, 0.3333, 0.4949], ["Si", 0.5, 0.6667, 0.4949], ["Si", 0.5, 0.1667, 0.4949], ["Si", 0.6667, 0.5, 0.4949], ["Si", 0.8333, 0.8333, 0.4949], ["Si", 0.6667, 1.0, 0.4949], ["Si", 0.8333, 0.3333, 0.4949], ["Si", 0.0, 0.6667, 0.4949], ["Si", 0.0, 0.1667, 0.4949], ["C", 0.1667, 0.6667, 0.481], ["C", 0.3333, 0.0, 0.481], ["C", 0.1667, 0.1667, 0.481], ["C", 0.3333, 0.5, 0.481], ["C", 0.5, 0.8333, 0.481], ["C", 0.5, 0.3333, 0.481], ["C", 0.6667, 0.6667, 0.481], ["C", 0.8333, 0.0, 0.481], ["C", 0.6667, 0.1667, 0.481], ["C", 0.8333, 0.5, 0.481], ["C", 0.0, 0.8333, 0.481], ["C", 0.0, 0.3333, 0.481], ["Si", 0.1667, 0.6667, 0.4392], ["Si", 0.3333, 0.0, 0.4392], ["Si", 0.1667, 0.1667, 0.4392], ["Si", 0.3333, 0.5, 0.4392], ["Si", 0.5, 0.8333, 0.4392], ["Si", 0.5, 0.3333, 0.4392], ["Si", 0.6667, 0.6667, 0.4392], ["Si", 0.8333, 0.0, 0.4392], ["Si", 0.6667, 0.1667, 0.4392], ["Si", 0.8333, 0.5, 0.4392], ["Si", 0.0, 0.8333, 0.4392], ["Si", 0.0, 0.3333, 0.4392], ["C", 1.0, 0.5, 0.4254], ["C", 0.1667, 0.8333, 0.4254], ["C", 0.0, 0.0, 0.4254], ["C", 0.1667, 0.3333, 0.4254], ["C", 0.3333, 0.6667, 0.4254], ["C", 0.3333, 0.1667, 0.4254], ["C", 0.5, 0.5, 0.4254], ["C", 0.6667, 0.8333, 0.4254], ["C", 0.5, 1.0, 0.4254], ["C", 0.6667, 0.3333, 0.4254], ["C", 0.8333, 0.6667, 0.4254], ["C", 0.8333, 0.1667, 0.4254], ["Si", 1.0, 0.5, 0.3835], ["Si", 0.1667, 0.8333, 0.3835], ["Si", 0.0, 0.0, 0.3835], ["Si", 0.1667, 0.3333, 0.3835], ["Si", 0.3333, 0.6667, 0.3835], ["Si", 0.3333, 0.1667, 0.3835], ["Si", 0.5, 0.5, 0.3835], ["Si", 0.6667, 0.8333, 0.3835], ["Si", 0.5, 1.0, 0.3835], ["Si", 0.6667, 0.3333, 0.3835], ["Si", 0.8333, 0.6667, 0.3835], ["Si", 0.8333, 0.1667, 0.3835], ["C", 0.1667, 0.6667, 0.3696], ["C", 0.3333, 0.0, 0.3696], ["C", 0.1667, 0.1667, 0.3696], ["C", 0.3333, 0.5, 0.3696], ["C", 0.5, 0.8333, 0.3696], ["C", 0.5, 0.3333, 0.3696], ["C", 0.6667, 0.6667, 0.3696], ["C", 0.8333, 0.0, 0.3696], ["C", 0.6667, 0.1667, 0.3696], ["C", 0.8333, 0.5, 0.3696], ["C", 0.0, 0.8333, 0.3696], ["C", 0.0, 0.3333, 0.3696], ["H", 0.1667, 0.6667, 0.3459], ["H", 0.3333, 0.0, 0.3459], ["H", 0.1667, 0.1667, 0.3459], ["H", 0.3333, 0.5, 0.3459], ["H", 0.5, 0.8333, 0.3459], ["H", 0.5, 0.3333, 0.3459], ["H", 0.6667, 0.6667, 0.3459], ["H", 0.8333, 0.0, 0.3459], ["H", 0.6667, 0.1667, 0.3459], ["H", 0.8333, 0.5, 0.3459], ["H", 0.0, 0.8333, 0.3459], ["H", 0.0, 0.3333, 0.3459], ["Si", 0.0003, 0.503, 0.9982], ["Si", 0.1666, 0.8347, 0.0004], ["Si", 0.0027, 0.0054, 0.0005], ["Si", 0.1687, 0.3352, 0.9984], ["Si", 0.3352, 0.6717, 0.9986], ["Si", 0.3334, 0.1682, 0.0008], ["Si", 0.5023, 0.5057, 0.9986], ["Si", 0.6679, 0.8367, 0.001], ["Si", 0.5016, 0.0035, 0.0015], ["Si", 0.666, 0.3358, 0.9988], ["Si", 0.8336, 0.6703, 0.0005], ["Si", 0.8354, 0.1722, 0.0006], ["C", 0.167, 0.6687, 0.0133], ["C", 0.334, 0.0018, 0.0141], ["C", 0.1682, 0.1697, 0.0142], ["C", 0.3342, 0.5033, 0.0126], ["C", 0.5013, 0.8367, 0.0143], ["C", 0.4995, 0.3363, 0.0131], ["C", 0.6674, 0.6699, 0.0141], ["C", 0.8356, 0.0036, 0.0141], ["C", 0.6673, 0.1705, 0.0143], ["C", 0.8332, 0.5024, 0.0131], ["C", 0.0008, 0.8367, 0.014], ["C", 0.0031, 0.3377, 0.013], ["Si", 0.1665, 0.6665, 0.0552], ["Si", 0.3335, 0.0002, 0.0559], ["Si", 0.1669, 0.1675, 0.0557], ["Si", 0.3333, 0.5005, 0.0548], ["Si", 0.5, 0.8336, 0.0558], ["Si", 0.5, 0.3341, 0.0552], ["Si", 0.6665, 0.6669, 0.0557], ["Si", 0.8338, 0.0006, 0.0558], ["Si", 0.6668, 0.1676, 0.0558], ["Si", 0.8333, 0.5001, 0.0551], ["Si", 1.0, 0.8337, 0.0557], ["Si", 0.001, 0.3346, 0.0551], ["C", 0.1667, 0.5, 0.0695], ["C", 0.3333, 0.8333, 0.0695], ["C", 0.1667, 1.0, 0.0695], ["C", 0.3333, 0.3333, 0.0695], ["C", 0.5, 0.6667, 0.0695], ["C", 0.5, 0.1667, 0.0695], ["C", 0.6667, 0.5, 0.0695], ["C", 0.8333, 0.8333, 0.0695], ["C", 0.6667, 1.0, 0.0695], ["C", 0.8333, 0.3333, 0.0695], ["C", 0.0, 0.6667, 0.0695], ["C", 0.0, 0.1667, 0.0695], ["Si", 0.1667, 0.5, 0.1114], ["Si", 0.3333, 0.8333, 0.1114], ["Si", 0.1667, 1.0, 0.1114], ["Si", 0.3333, 0.3333, 0.1114], ["Si", 0.5, 0.6667, 0.1114], ["Si", 0.5, 0.1667, 0.1114], ["Si", 0.6667, 0.5, 0.1114], ["Si", 0.8333, 0.8333, 0.1114], ["Si", 0.6667, 1.0, 0.1114], ["Si", 0.8333, 0.3333, 0.1114], ["Si", 0.0, 0.6667, 0.1114], ["Si", 0.0, 0.1667, 0.1114], ["C", 0.1667, 0.6667, 0.1254], ["C", 0.3333, 0.0, 0.1254], ["C", 0.1667, 0.1667, 0.1254], ["C", 0.3333, 0.5, 0.1254], ["C", 0.5, 0.8333, 0.1254], ["C", 0.5, 0.3333, 0.1254], ["C", 0.6667, 0.6667, 0.1254], ["C", 0.8333, 0.0, 0.1254], ["C", 0.6667, 0.1667, 0.1254], ["C", 0.8333, 0.5, 0.1254], ["C", 0.0, 0.8333, 0.1254], ["C", 0.0, 0.3333, 0.1254], ["Si", 0.1667, 0.6667, 0.1671], ["Si", 0.3333, 0.0, 0.1671], ["Si", 0.1667, 0.1667, 0.1671], ["Si", 0.3333, 0.5, 0.1671], ["Si", 0.5, 0.8333, 0.1671], ["Si", 0.5, 0.3333, 0.1671], ["Si", 0.6667, 0.6667, 0.1671], ["Si", 0.8333, 0.0, 0.1671], ["Si", 0.6667, 0.1667, 0.1671], ["Si", 0.8333, 0.5, 0.1671], ["Si", 0.0, 0.8333, 0.1671], ["Si", 0.0, 0.3333, 0.1671], ["C", 1.0, 0.5, 0.1809], ["C", 0.1667, 0.8333, 0.1809], ["C", 0.0, 0.0, 0.1809], ["C", 0.1667, 0.3333, 0.1809], ["C", 0.3333, 0.6667, 0.1809], ["C", 0.3333, 0.1667, 0.1809], ["C", 0.5, 0.5, 0.1809], ["C", 0.6667, 0.8333, 0.1809], ["C", 0.5, 1.0, 0.1809], ["C", 0.6667, 0.3333, 0.1809], ["C", 0.8333, 0.6667, 0.1809], ["C", 0.8333, 0.1667, 0.1809], ["Si", 1.0, 0.5, 0.2228], ["Si", 0.1667, 0.8333, 0.2228], ["Si", 0.0, 0.0, 0.2228], ["Si", 0.1667, 0.3333, 0.2228], ["Si", 0.3333, 0.6667, 0.2228], ["Si", 0.3333, 0.1667, 0.2228], ["Si", 0.5, 0.5, 0.2228], ["Si", 0.6667, 0.8333, 0.2228], ["Si", 0.5, 1.0, 0.2228], ["Si", 0.6667, 0.3333, 0.2228], ["Si", 0.8333, 0.6667, 0.2228], ["Si", 0.8333, 0.1667, 0.2228], ["C", 0.1667, 0.6667, 0.2368], ["C", 0.3333, 0.0, 0.2368], ["C", 0.1667, 0.1667, 0.2368], ["C", 0.3333, 0.5, 0.2368], ["C", 0.5, 0.8333, 0.2368], ["C", 0.5, 0.3333, 0.2368], ["C", 0.6667, 0.6667, 0.2368], ["C", 0.8333, 0.0, 0.2368], ["C", 0.6667, 0.1667, 0.2368], ["C", 0.8333, 0.5, 0.2368], ["C", 0.0, 0.8333, 0.2368], ["C", 0.0, 0.3333, 0.2368], ["H", 0.1667, 0.6667, 0.2605], ["H", 0.3333, 0.0, 0.2605], ["H", 0.1667, 0.1667, 0.2605], ["H", 0.3333, 0.5, 0.2605], ["H", 0.5, 0.8333, 0.2605], ["H", 0.5, 0.3333, 0.2605], ["H", 0.6667, 0.6667, 0.2605], ["H", 0.8333, 0.0, 0.2605], ["H", 0.6667, 0.1667, 0.2605], ["H", 0.8333, 0.5, 0.2605], ["H", 0.0, 0.8333, 0.2605], ["H", 0.0, 0.3333, 0.2605], ["Ga", 0.1827, 0.1749, 0.9424], ["O", 0.7309, 0.6296, 0.7403], ["O", 0.3871, 0.2458, 0.8381], ["O", 0.7105, 0.0281, 0.9089], ["O", 0.1426, 0.9677, 0.9175], ["O", 0.7954, 0.0062, 0.7013], ["Ga", 0.3299, 0.0259, 0.7675], ["Ga", 0.9926, 0.1018, 0.713], ["O", 0.1713, 0.3188, 0.9625], ["Ga", 0.3315, 0.9947, 0.942], ["Ga", 0.3103, 0.335, 0.672], ["O", 0.6345, 0.4328, 0.7879], ["O", 0.4588, 0.1605, 0.914], ["Ga", 0.4849, 0.6745, 0.6706], ["O", 0.5579, 0.602, 0.8095], ["O", 0.6619, 0.1763, 0.6917], ["O", 0.6629, 0.8071, 0.7585], ["Ga", 0.1523, 0.5059, 0.7001], ["Ga", 0.7985, 0.2109, 0.7229], ["O", 0.8256, 0.1661, 0.9649], ["Ga", 0.6851, 0.1083, 0.8304], ["O", 0.495, 0.8433, 0.6877], ["Ga", 0.9971, 0.4926, 0.9233], ["Ga", 0.3363, 0.3301, 0.8678], ["Ga", 0.8132, 0.5657, 0.8831], ["Ga", 0.3657, 0.7102, 0.924], ["O", 0.8213, 0.8115, 0.9174], ["Ga", 0.8389, 0.5505, 0.7285], ["O", 0.4669, 0.1807, 0.7464], ["O", 0.1971, 0.5609, 0.9087], ["O", 0.0052, 0.9971, 0.6423], ["Ga", 0.7081, 0.9794, 0.7753], ["O", 0.2596, 0.949, 0.8611], ["O", 0.3232, 0.1512, 0.9636], ["O", 0.5349, 0.7157, 0.9114], ["Ga", 0.6454, 0.2752, 0.7697], ["O", 0.1822, 0.3352, 0.6433], ["Ga", 0.7992, 0.2106, 0.8882], ["O", 0.3206, 0.5046, 0.6899], ["O", 0.5027, 0.5021, 0.8616], ["O", 0.1842, 0.365, 0.8562], ["O", 0.3212, 0.9959, 0.6916], ["O", 0.6556, 0.8453, 0.643], ["O", 0.5011, 0.0042, 0.9641], ["O", 0.5026, 0.5131, 0.6438], ["O", 0.0344, 0.8423, 0.6885], ["O", 0.3555, 0.8766, 0.912], ["Ga", 0.3918, 0.8357, 0.8147], ["Ga", 0.6548, 0.516, 0.6697], ["Ga", 0.6194, 0.3383, 0.9253], ["O", 0.7841, 0.3719, 0.9019], ["Ga", 0.1514, 0.3801, 0.8967], ["O", 0.2769, 0.8564, 0.7489], ["Ga", 0.4857, 0.1777, 0.7023], ["O", 0.7313, 0.2627, 0.8068], ["Ga", 0.5307, 0.6733, 0.8445], ["O", 0.9584, 0.3526, 0.6946], ["O", 0.8906, 0.0511, 0.7961], ["O", 0.1626, 0.5236, 0.7421], ["O", 0.9983, 0.5072, 0.9628], ["O", 0.713, 0.8321, 0.8556], ["O", 0.3779, 0.0014, 0.807], ["O", 0.1706, 0.6881, 0.6888], ["O", 0.6667, 0.8431, 0.9643], ["Ga", 0.873, 0.4525, 0.82], ["O", 0.3721, 0.6982, 0.8451], ["O", 0.1653, 0.8468, 0.964], ["Ga", 0.9786, 0.9549, 0.7764], ["O", 0.3434, 0.6842, 0.6422], ["O", 0.8296, 0.6624, 0.6419], ["O", 0.8112, 0.1689, 0.6444], ["O", 0.1754, 0.0378, 0.786], ["Ga", 0.4312, 0.0293, 0.884], ["O", 0.6037, 0.1143, 0.8654], ["Ga", 0.6653, 0.9984, 0.6688], ["O", 0.5179, 0.5187, 0.9629], ["Ga", 0.0427, 0.3726, 0.7671], ["O", 0.9464, 0.9379, 0.7367], ["O", 0.9723, 0.4926, 0.7838], ["O", 0.3142, 0.1632, 0.6439], ["Ga", 0.0168, 0.1908, 0.8274], ["O", 0.7772, 0.3656, 0.7397], ["O", 0.0165, 0.0117, 0.9633], ["Ga", 0.1012, 0.8356, 0.8862], ["O", 0.1644, 0.1629, 0.694], ["O", 0.2487, 0.2787, 0.9056], ["O", 0.9895, 0.6576, 0.9079], ["O", 0.8603, 0.1679, 0.851], ["O", 0.6619, 0.3297, 0.9633], ["O", 0.9345, 0.7586, 0.8635], ["Ga", 0.6852, 0.6481, 0.7783], ["O", 0.0207, 0.5071, 0.8465], ["Ga", 0.7436, 0.8021, 0.7207], ["Ga", 0.1837, 0.5271, 0.8291], ["Ga", 0.1537, 0.0154, 0.6665], ["O", 0.0159, 0.6942, 0.7405], ["O", 0.498, 0.9986, 0.6424], ["O", 0.488, 0.3446, 0.6887], ["Ga", 0.568, 0.435, 0.8261], ["O", 0.8681, 0.7835, 0.7989], ["O", 0.9707, 0.3044, 0.9103], ["O", 0.6444, 0.6749, 0.6895], ["Ga", 0.3438, 0.8458, 0.6657], ["O", 0.9867, 0.5098, 0.6429], ["O", 0.6787, 0.3547, 0.6432], ["O", 0.3417, 0.6863, 0.9634], ["O", 0.5938, 0.9327, 0.8106], ["O", 0.963, 0.2135, 0.7427], ["O", 0.835, 0.6874, 0.964], ["Ga", 0.8274, 0.3427, 0.6653], ["O", 0.0614, 0.0448, 0.8395], ["O", 0.2446, 0.6754, 0.798], ["O", 0.6607, 0.5187, 0.911], ["O", 0.672, 0.1046, 0.7555], ["O", 0.1717, 0.8336, 0.6416], ["O", 0.7465, 0.484, 0.8448], ["Ga", 0.1377, 0.661, 0.7644], ["Ga", 0.9839, 0.8395, 0.9423], ["Ga", 0.9919, 0.6779, 0.6641], ["O", 0.8262, 0.5257, 0.6876], ["Ga", 0.1638, 0.8301, 0.7146], ["O", 0.1175, 0.3541, 0.8031], ["Ga", 0.6542, 0.6552, 0.938], ["Ga", 0.8865, 0.8576, 0.8372], ["Ga", 0.6739, 0.0104, 0.949], ["Ga", 0.7099, 0.8634, 0.8959], ["Ga", 0.2463, 0.0552, 0.8268]]}, "structure_after_r2scan": {"lattice_angstrom": [[9.228, 5.328, 0.0], [-9.228, 5.328, 0.0], [0.0, 0.0, 45.195]], "sites_fractional": [["Si", 0.9971, 0.499, 0.6059], ["Si", 0.166, 0.8315, 0.6048], ["Si", 0.9998, 0.9982, 0.6072], ["Si", 0.1675, 0.3302, 0.608], ["Si", 0.3341, 0.6663, 0.6058], ["Si", 0.3276, 0.1641, 0.6073], ["Si", 0.4986, 0.5005, 0.6065], ["Si", 0.6645, 0.8338, 0.6069], ["Si", 0.4982, 0.9982, 0.606], ["Si", 0.666, 0.3342, 0.6063], ["Si", 0.831, 0.6646, 0.6057], ["Si", 0.8295, 0.1647, 0.6071], ["C", 0.1657, 0.6644, 0.5925], ["C", 0.3322, 1.0, 0.5928], ["C", 0.1646, 0.1648, 0.5922], ["C", 0.3325, 0.4989, 0.5928], ["C", 0.4992, 0.8331, 0.5917], ["C", 0.4973, 0.332, 0.5938], ["C", 0.6651, 0.6668, 0.593], ["C", 0.8326, 0.9997, 0.5936], ["C", 0.6645, 0.1665, 0.5928], ["C", 0.8316, 0.4989, 0.5916], ["C", 0.9986, 0.831, 0.5923], ["C", 0.999, 0.3317, 0.5941], ["Si", 0.1664, 0.666, 0.5506], ["Si", 0.3331, 0.0003, 0.5508], ["Si", 0.1662, 0.1663, 0.5509], ["Si", 0.3333, 0.4997, 0.551], ["Si", 0.5, 0.8333, 0.5505], ["Si", 0.4991, 0.3329, 0.5512], ["Si", 0.6662, 0.6668, 0.5509], ["Si", 0.8333, 0.0002, 0.5513], ["Si", 0.6663, 0.1666, 0.5509], ["Si", 0.833, 0.4997, 0.5504], ["Si", 0.9997, 0.8329, 0.5507], ["Si", 0.9998, 0.3326, 0.5514], ["C", 0.1667, 0.5, 0.5368], ["C", 0.3333, 0.8333, 0.5368], ["C", 0.1667, 1.0, 0.5368], ["C", 0.3333, 0.3333, 0.5368], ["C", 0.5, 0.6667, 0.5368], ["C", 0.5, 0.1667, 0.5368], ["C", 0.6667, 0.5, 0.5368], ["C", 0.8333, 0.8333, 0.5368], ["C", 0.6667, 1.0, 0.5368], ["C", 0.8333, 0.3333, 0.5368], ["C", 0.0, 0.6667, 0.5368], ["C", 0.0, 0.1667, 0.5368], ["Si", 0.1667, 0.5, 0.4949], ["Si", 0.3333, 0.8333, 0.4949], ["Si", 0.1667, 1.0, 0.4949], ["Si", 0.3333, 0.3333, 0.4949], ["Si", 0.5, 0.6667, 0.4949], ["Si", 0.5, 0.1667, 0.4949], ["Si", 0.6667, 0.5, 0.4949], ["Si", 0.8333, 0.8333, 0.4949], ["Si", 0.6667, 1.0, 0.4949], ["Si", 0.8333, 0.3333, 0.4949], ["Si", 0.0, 0.6667, 0.4949], ["Si", 0.0, 0.1667, 0.4949], ["C", 0.1667, 0.6667, 0.481], ["C", 0.3333, 0.0, 0.481], ["C", 0.1667, 0.1667, 0.481], ["C", 0.3333, 0.5, 0.481], ["C", 0.5, 0.8333, 0.481], ["C", 0.5, 0.3333, 0.481], ["C", 0.6667, 0.6667, 0.481], ["C", 0.8333, 0.0, 0.481], ["C", 0.6667, 0.1667, 0.481], ["C", 0.8333, 0.5, 0.481], ["C", 0.0, 0.8333, 0.481], ["C", 0.0, 0.3333, 0.481], ["Si", 0.1667, 0.6667, 0.4392], ["Si", 0.3333, 0.0, 0.4392], ["Si", 0.1667, 0.1667, 0.4392], ["Si", 0.3333, 0.5, 0.4392], ["Si", 0.5, 0.8333, 0.4392], ["Si", 0.5, 0.3333, 0.4392], ["Si", 0.6667, 0.6667, 0.4392], ["Si", 0.8333, 0.0, 0.4392], ["Si", 0.6667, 0.1667, 0.4392], ["Si", 0.8333, 0.5, 0.4392], ["Si", 0.0, 0.8333, 0.4392], ["Si", 0.0, 0.3333, 0.4392], ["C", 1.0, 0.5, 0.4254], ["C", 0.1667, 0.8333, 0.4254], ["C", 0.0, 0.0, 0.4254], ["C", 0.1667, 0.3333, 0.4254], ["C", 0.3333, 0.6667, 0.4254], ["C", 0.3333, 0.1667, 0.4254], ["C", 0.5, 0.5, 0.4254], ["C", 0.6667, 0.8333, 0.4254], ["C", 0.5, 1.0, 0.4254], ["C", 0.6667, 0.3333, 0.4254], ["C", 0.8333, 0.6667, 0.4254], ["C", 0.8333, 0.1667, 0.4254], ["Si", 1.0, 0.5, 0.3835], ["Si", 0.1667, 0.8333, 0.3835], ["Si", 0.0, 0.0, 0.3835], ["Si", 0.1667, 0.3333, 0.3835], ["Si", 0.3333, 0.6667, 0.3835], ["Si", 0.3333, 0.1667, 0.3835], ["Si", 0.5, 0.5, 0.3835], ["Si", 0.6667, 0.8333, 0.3835], ["Si", 0.5, 1.0, 0.3835], ["Si", 0.6667, 0.3333, 0.3835], ["Si", 0.8333, 0.6667, 0.3835], ["Si", 0.8333, 0.1667, 0.3835], ["C", 0.1667, 0.6667, 0.3696], ["C", 0.3333, 0.0, 0.3696], ["C", 0.1667, 0.1667, 0.3696], ["C", 0.3333, 0.5, 0.3696], ["C", 0.5, 0.8333, 0.3696], ["C", 0.5, 0.3333, 0.3696], ["C", 0.6667, 0.6667, 0.3696], ["C", 0.8333, 0.0, 0.3696], ["C", 0.6667, 0.1667, 0.3696], ["C", 0.8333, 0.5, 0.3696], ["C", 0.0, 0.8333, 0.3696], ["C", 0.0, 0.3333, 0.3696], ["H", 0.1667, 0.6667, 0.3459], ["H", 0.3333, 0.0, 0.3459], ["H", 0.1667, 0.1667, 0.3459], ["H", 0.3333, 0.5, 0.3459], ["H", 0.5, 0.8333, 0.3459], ["H", 0.5, 0.3333, 0.3459], ["H", 0.6667, 0.6667, 0.3459], ["H", 0.8333, 0.0, 0.3459], ["H", 0.6667, 0.1667, 0.3459], ["H", 0.8333, 0.5, 0.3459], ["H", 0.0, 0.8333, 0.3459], ["H", 0.0, 0.3333, 0.3459], ["Si", 0.0005, 0.4997, 0.9989], ["Si", 0.1666, 0.8317, 0.0009], ["Si", 0.0029, 0.0032, 0.0005], ["Si", 0.1689, 0.3348, 0.9993], ["Si", 0.3351, 0.6685, 0.9991], ["Si", 0.3344, 0.1649, 0.0006], ["Si", 0.5029, 0.5027, 0.9986], ["Si", 0.6674, 0.8331, 0.0008], ["Si", 0.5012, 0.0002, 0.0011], ["Si", 0.6652, 0.3315, 0.9984], ["Si", 0.834, 0.6671, 0.0007], ["Si", 0.8349, 0.169, 0.0004], ["C", 0.1671, 0.666, 0.0135], ["C", 0.3343, 0.9992, 0.014], ["C", 0.169, 0.1678, 0.0139], ["C", 0.3353, 0.5015, 0.0128], ["C", 0.5012, 0.8341, 0.0142], ["C", 0.4998, 0.3335, 0.0128], ["C", 0.6678, 0.6672, 0.014], ["C", 0.8356, 0.001, 0.0138], ["C", 0.667, 0.1675, 0.0141], ["C", 0.8327, 0.499, 0.0129], ["C", 0.0009, 0.8346, 0.0139], ["C", 0.0022, 0.3346, 0.0133], ["Si", 0.1666, 0.6661, 0.0554], ["Si", 0.3338, 0.9999, 0.0559], ["Si", 0.1671, 0.1671, 0.0558], ["Si", 0.3336, 0.5002, 0.0551], ["Si", 0.5001, 0.8333, 0.0558], ["Si", 0.4999, 0.3335, 0.0552], ["Si", 0.6665, 0.6665, 0.0557], ["Si", 0.8339, 0.0001, 0.0557], ["Si", 0.6667, 0.167, 0.0557], ["Si", 0.8329, 0.4993, 0.0551], ["Si", 0.9998, 0.8334, 0.0558], ["Si", 0.0005, 0.3338, 0.0553], ["C", 0.1667, 0.5, 0.0695], ["C", 0.3333, 0.8333, 0.0695], ["C", 0.1667, 1.0, 0.0695], ["C", 0.3333, 0.3333, 0.0695], ["C", 0.5, 0.6667, 0.0695], ["C", 0.5, 0.1667, 0.0695], ["C", 0.6667, 0.5, 0.0695], ["C", 0.8333, 0.8333, 0.0695], ["C", 0.6667, 1.0, 0.0695], ["C", 0.8333, 0.3333, 0.0695], ["C", 0.0, 0.6667, 0.0695], ["C", 0.0, 0.1667, 0.0695], ["Si", 0.1667, 0.5, 0.1114], ["Si", 0.3333, 0.8333, 0.1114], ["Si", 0.1667, 1.0, 0.1114], ["Si", 0.3333, 0.3333, 0.1114], ["Si", 0.5, 0.6667, 0.1114], ["Si", 0.5, 0.1667, 0.1114], ["Si", 0.6667, 0.5, 0.1114], ["Si", 0.8333, 0.8333, 0.1114], ["Si", 0.6667, 1.0, 0.1114], ["Si", 0.8333, 0.3333, 0.1114], ["Si", 0.0, 0.6667, 0.1114], ["Si", 0.0, 0.1667, 0.1114], ["C", 0.1667, 0.6667, 0.1254], ["C", 0.3333, 0.0, 0.1254], ["C", 0.1667, 0.1667, 0.1254], ["C", 0.3333, 0.5, 0.1254], ["C", 0.5, 0.8333, 0.1254], ["C", 0.5, 0.3333, 0.1254], ["C", 0.6667, 0.6667, 0.1254], ["C", 0.8333, 0.0, 0.1254], ["C", 0.6667, 0.1667, 0.1254], ["C", 0.8333, 0.5, 0.1254], ["C", 0.0, 0.8333, 0.1254], ["C", 0.0, 0.3333, 0.1254], ["Si", 0.1667, 0.6667, 0.1671], ["Si", 0.3333, 0.0, 0.1671], ["Si", 0.1667, 0.1667, 0.1671], ["Si", 0.3333, 0.5, 0.1671], ["Si", 0.5, 0.8333, 0.1671], ["Si", 0.5, 0.3333, 0.1671], ["Si", 0.6667, 0.6667, 0.1671], ["Si", 0.8333, 0.0, 0.1671], ["Si", 0.6667, 0.1667, 0.1671], ["Si", 0.8333, 0.5, 0.1671], ["Si", 0.0, 0.8333, 0.1671], ["Si", 0.0, 0.3333, 0.1671], ["C", 1.0, 0.5, 0.1809], ["C", 0.1667, 0.8333, 0.1809], ["C", 0.0, 0.0, 0.1809], ["C", 0.1667, 0.3333, 0.1809], ["C", 0.3333, 0.6667, 0.1809], ["C", 0.3333, 0.1667, 0.1809], ["C", 0.5, 0.5, 0.1809], ["C", 0.6667, 0.8333, 0.1809], ["C", 0.5, 1.0, 0.1809], ["C", 0.6667, 0.3333, 0.1809], ["C", 0.8333, 0.6667, 0.1809], ["C", 0.8333, 0.1667, 0.1809], ["Si", 1.0, 0.5, 0.2228], ["Si", 0.1667, 0.8333, 0.2228], ["Si", 0.0, 0.0, 0.2228], ["Si", 0.1667, 0.3333, 0.2228], ["Si", 0.3333, 0.6667, 0.2228], ["Si", 0.3333, 0.1667, 0.2228], ["Si", 0.5, 0.5, 0.2228], ["Si", 0.6667, 0.8333, 0.2228], ["Si", 0.5, 1.0, 0.2228], ["Si", 0.6667, 0.3333, 0.2228], ["Si", 0.8333, 0.6667, 0.2228], ["Si", 0.8333, 0.1667, 0.2228], ["C", 0.1667, 0.6667, 0.2368], ["C", 0.3333, 0.0, 0.2368], ["C", 0.1667, 0.1667, 0.2368], ["C", 0.3333, 0.5, 0.2368], ["C", 0.5, 0.8333, 0.2368], ["C", 0.5, 0.3333, 0.2368], ["C", 0.6667, 0.6667, 0.2368], ["C", 0.8333, 0.0, 0.2368], ["C", 0.6667, 0.1667, 0.2368], ["C", 0.8333, 0.5, 0.2368], ["C", 0.0, 0.8333, 0.2368], ["C", 0.0, 0.3333, 0.2368], ["H", 0.1667, 0.6667, 0.2605], ["H", 0.3333, 0.0, 0.2605], ["H", 0.1667, 0.1667, 0.2605], ["H", 0.3333, 0.5, 0.2605], ["H", 0.5, 0.8333, 0.2605], ["H", 0.5, 0.3333, 0.2605], ["H", 0.6667, 0.6667, 0.2605], ["H", 0.8333, 0.0, 0.2605], ["H", 0.6667, 0.1667, 0.2605], ["H", 0.8333, 0.5, 0.2605], ["H", 0.0, 0.8333, 0.2605], ["H", 0.0, 0.3333, 0.2605], ["Ga", 0.187, 0.182, 0.9451], ["O", 0.7246, 0.5897, 0.7417], ["O", 0.3786, 0.2054, 0.8388], ["O", 0.7152, 0.0113, 0.9093], ["O", 0.1367, 0.9291, 0.9152], ["O", 0.799, 0.0182, 0.6994], ["Ga", 0.3288, 0.9976, 0.7672], ["Ga", 0.9879, 0.0791, 0.7112], ["O", 0.1714, 0.3239, 0.9632], ["Ga", 0.3245, 0.977, 0.9408], ["Ga", 0.307, 0.319, 0.6709], ["O", 0.6258, 0.3929, 0.7881], ["O", 0.4451, 0.1356, 0.912], ["Ga", 0.4866, 0.6635, 0.67], ["O", 0.5555, 0.5651, 0.8112], ["O", 0.6566, 0.1644, 0.691], ["O", 0.6551, 0.7697, 0.7592], ["Ga", 0.1525, 0.4893, 0.699], ["Ga", 0.796, 0.1811, 0.7209], ["O", 0.8255, 0.1617, 0.9645], ["Ga", 0.6821, 0.0721, 0.8298], ["O", 0.4947, 0.8312, 0.6875], ["Ga", 0.0225, 0.4806, 0.9255], ["Ga", 0.3293, 0.2896, 0.8689], ["Ga", 0.8091, 0.522, 0.8823], ["Ga", 0.376, 0.6937, 0.925], ["O", 0.8249, 0.7978, 0.9173], ["Ga", 0.8383, 0.5182, 0.7283], ["O", 0.4645, 0.1532, 0.7463], ["O", 0.2113, 0.538, 0.9098], ["O", 0.0051, 0.9888, 0.6427], ["Ga", 0.7034, 0.9471, 0.774], ["O", 0.2509, 0.9084, 0.8602], ["O", 0.3228, 0.1452, 0.9631], ["O", 0.5382, 0.6939, 0.9105], ["Ga", 0.6439, 0.2402, 0.7691], ["O", 0.1791, 0.3278, 0.6434], ["Ga", 0.7953, 0.1851, 0.8871], ["O", 0.3225, 0.4913, 0.6895], ["O", 0.4973, 0.4602, 0.8625], ["O", 0.185, 0.3328, 0.8551], ["O", 0.3174, 0.9788, 0.6917], ["O", 0.6541, 0.8351, 0.6431], ["O", 0.5, 0.999, 0.9635], ["O", 0.5016, 0.5049, 0.6438], ["O", 0.0304, 0.8254, 0.689], ["O", 0.3582, 0.8545, 0.9124], ["Ga", 0.3909, 0.8035, 0.8146], ["Ga", 0.6508, 0.4961, 0.6685], ["Ga", 0.6105, 0.3105, 0.9246], ["O", 0.7503, 0.3239, 0.8977], ["Ga", 0.1482, 0.3596, 0.8939], ["O", 0.2723, 0.8291, 0.7483], ["Ga", 0.4818, 0.1609, 0.7017], ["O", 0.7314, 0.227, 0.8062], ["Ga", 0.5278, 0.6347, 0.8466], ["O", 0.958, 0.3423, 0.6942], ["O", 0.8872, 0.0223, 0.7948], ["O", 0.1624, 0.5009, 0.7415], ["O", 0.9979, 0.5005, 0.9634], ["O", 0.7089, 0.7997, 0.856], ["O", 0.3732, 0.968, 0.8066], ["O", 0.1692, 0.6718, 0.6885], ["O", 0.6657, 0.8377, 0.9642], ["Ga", 0.8705, 0.4173, 0.8192], ["O", 0.3698, 0.6603, 0.8441], ["O", 0.1634, 0.8413, 0.9644], ["Ga", 0.9724, 0.9234, 0.7755], ["O", 0.3418, 0.6749, 0.6422], ["O", 0.8267, 0.6533, 0.6421], ["O", 0.8089, 0.1629, 0.6437], ["O", 0.1684, 0.0016, 0.7852], ["Ga", 0.4232, 0.9988, 0.8831], ["O", 0.5921, 0.067, 0.864], ["Ga", 0.6613, 0.9898, 0.6675], ["O", 0.5177, 0.5133, 0.9627], ["Ga", 0.0428, 0.3466, 0.7659], ["O", 0.9298, 0.9103, 0.7357], ["O", 0.9714, 0.4643, 0.7834], ["O", 0.3132, 0.1571, 0.6439], ["Ga", 0.0117, 0.158, 0.826], ["O", 0.7787, 0.3356, 0.74], ["O", 0.0206, 0.0115, 0.9627], ["Ga", 0.0933, 0.7933, 0.8856], ["O", 0.1632, 0.1447, 0.6938], ["O", 0.2346, 0.2503, 0.906], ["O", 0.9887, 0.6097, 0.9042], ["O", 0.8573, 0.1342, 0.8508], ["O", 0.657, 0.3203, 0.9628], ["O", 0.927, 0.7211, 0.863], ["Ga", 0.6791, 0.6094, 0.7797], ["O", 0.018, 0.4676, 0.8457], ["Ga", 0.7374, 0.7559, 0.723], ["Ga", 0.182, 0.4946, 0.8275], ["Ga", 0.1532, 0.9985, 0.6658], ["O", 0.0114, 0.6684, 0.7405], ["O", 0.4954, 0.9892, 0.6425], ["O", 0.4848, 0.3288, 0.6889], ["Ga", 0.5614, 0.3946, 0.8265], ["O", 0.8628, 0.7536, 0.7987], ["O", 0.9696, 0.2956, 0.9084], ["O", 0.6438, 0.6574, 0.6898], ["Ga", 0.3424, 0.832, 0.6654], ["O", 0.9843, 0.5017, 0.6427], ["O", 0.6762, 0.3475, 0.643], ["O", 0.3369, 0.6784, 0.9636], ["O", 0.5903, 0.8993, 0.8094], ["O", 0.9649, 0.1905, 0.7418], ["O", 0.8379, 0.6825, 0.964], ["Ga", 0.8264, 0.3322, 0.6649], ["O", 0.0549, 0.011, 0.8386], ["O", 0.2398, 0.6478, 0.7978], ["O", 0.667, 0.4981, 0.9113], ["O", 0.6681, 0.0725, 0.7544], ["O", 0.1693, 0.8273, 0.6419], ["O", 0.7441, 0.4493, 0.8435], ["Ga", 0.1356, 0.6349, 0.7637], ["Ga", 0.986, 0.8391, 0.9428], ["Ga", 0.987, 0.6649, 0.6635], ["O", 0.8227, 0.5089, 0.6876], ["Ga", 0.1592, 0.8079, 0.7143], ["O", 0.1149, 0.3225, 0.8021], ["Ga", 0.6626, 0.6344, 0.9375], ["Ga", 0.881, 0.8228, 0.8374], ["Ga", 0.674, 0.0033, 0.9493], ["Ga", 0.7109, 0.8458, 0.8959], ["Ga", 0.2385, 0.0165, 0.8264]]}, "definitions": "The barrier for holes is the channel's valence edge less the insulator's, and that for electrons is the insulator's conduction edge less the channel's. By our own rule, the glass's valence edge passes over one filled level for every 20 anions, which in oxides usually puts it 0.2 to 0.7 eV under the highest, and with nitrogen can put it further. Its conduction edge passes over up to as many empty levels that are spread over fewer than ten atoms.", "run_times": ["r²SCAN and HSE06 on the channel's crystal (8 atoms): 8 s on 16 vCPUs (Intel Xeon).", "melt, quench and vibrations of the glass with PET-MAD, 6 runs (125 atoms): 2,142 to 2,286 s each on 4 vCPUs (AMD EPYC).", "r²SCAN relaxation of the glass in the DFT code, 6 runs (125 atoms): 135 to 645 s each on 16 vCPUs (AMD EPYC, Intel Xeon).", "levels of the glass in the DFT code, once with HSE06 and twice with dielectric-dependent PBE0, 6 runs (125 atoms): 434 to 827 s each on 16 vCPUs (AMD EPYC).", "melt and quench of the insulator on the channel with PET-MAD, 10 runs (295 atoms): 834 to 2,271 s each on 16 vCPUs (AMD EPYC, Intel Xeon).", "r²SCAN relaxation of the stack in the DFT code, 10 runs (391 atoms): 189 to 667 s each on 16 vCPUs (AMD EPYC, Intel Xeon)."]}